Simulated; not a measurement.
{"formula": "CdS", "space_group": "P6_3mc", "property": "relaxed structure and ground state", "method": {"name": "LAK", "program": "VASP 6.6.1", "in_general": "The crystal is relaxed with density functional theory in VASP, a plane-wave PAW code, using LAK, a meta-GGA functional, with spin. DFT starts from a learned potential's guess (PET-MAD or PET-OMat) where that lies near the starting structure, and from the starting structure too where the guess goes far. A few collinear magnetic orders are tried wherever a moment survives, and the relaxation keeps the starting symmetry unless such an order lowers it. All this is at 0 K, for perfectly ordered crystals, without zero-point energy, spin–orbit coupling, a Hubbard U or long-range dispersion forces. VASP gives the energies, forces and stresses, and our own optimiser moves the atoms and the cell, with the stress corrected for the finite cutoff."}, "structure": {"cell": {"a": 4.224, "c": 6.859}, "sites": [["Cd", "2b", "1/3", "2/3", 0], ["S", "2b", "1/3", "2/3", 0.3772]], "relaxed_in": "LAK", "starting_structure": "a measured one from the Crystallography Open Database", "before_relaxation": {"space_group": "P6_3mc", "cell": {"a": 4.15, "c": 6.737}, "sites": [["Cd", "2b", "1/3", "2/3", 0], ["S", "2b", "1/3", "2/3", 0.375]]}}, "values": {"volume_Å3_per_atom": 26.49, "density_g_per_cm3": 4.53, "formation_energy_eV_per_atom": -0.932, "band_gap_eV": 1.83, "least_direct_gap_eV": 1.83, "magnetic_order": "none"}, "measured": ["Measured at an unlisted temperature: a = 4.150 Å and c = 6.737 Å (Ulrich and Zachariasen, Zeitschrift für Kristallographie, 1925; COD 1011054). Cells that old were often given in kX units, and so may be 0.2% too short. The relaxed volume is 5.5% larger. In the measured cell, the relaxed fractional coordinates put every atom within 0.01 Å of its measured place."], "notes_on_the_results": {"notes": ["Relaxed CdS: space group P6_3mc, 4 atoms in the primitive cell, 26.49 Å³ per atom, 4.53 g/cm³", "Neighbours: Cd has 4 S (3 at 2.58 and 1 at 2.59 Å) [CdS₄ tetrahedron]. S has 4 Cd (3 at 2.58 and 1 at 2.59 Å).", "Formation energy: −0.932 eV per atom, from hcp Cd (space group P6_3/mmc) and orthorhombic S₈ (space group Fddd).", "Magnetism: no moments survive from a start with parallel spins.", "Band gap (LAK): 1.83 eV, direct, at Γ."]}, "run_times": {"this_calculation": ["VASP, LAK single point, 2 runs (4 atoms): 38 s (75 k-points, spin-polarised, light settings) and 46 s (245 k-points) on 4 vCPUs (AMD EPYC).", "The learned potential PET-OMat, finite-difference Hessian to precondition DFT's relaxation (4 atoms): 8 s on 4 vCPUs (Intel Xeon).", "VASP, LAK relaxation (4 atoms, 75 k-points, 3 steps): 80 s on 4 vCPUs (AMD EPYC).", "VASP, LAK single point with band energies (4 atoms, 144 k-points, bands at 67 k-points): 2.0 min on 4 vCPUs (AMD EPYC).", "Together these used 20 vCPU-minutes."]}}